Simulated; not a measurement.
{"formula": "Ga27As25N2", "space_group": "P1", "property": "spin–orbit splittings at the band edges", "method": {"name": "r²SCAN with spin–orbit coupling", "program": "dft", "known_error": "In our tests on 11 semiconductors with no atom heavier than tellurium, r²SCAN's split-off energies were typically 5% under the measured ones (in Carrier and Wei, arXiv:cond-mat/0403409), while its gaps are usually too narrow, and its spin splittings have had only one test against measurement (Sakano et al., arXiv:1205.3005)."}, "notes": ["The bands, and so the gap, were made self-consistent with spin–orbit coupling, with no atom moved.", "But for a few atoms, the crystal's cell is nearly 27 copies of a smaller one. The smaller cell's bands and phonon branches are folded into this one's zone, so a gap may be direct, or a state or mode lie at Γ, only by that folding."], "caution": "Some of these results are doubtful; see the notes after them.", "structure": {"cell": {"a": 6.827, "b": 11.843, "c": 16.241, "alpha": 108.83, "beta": 94.22, "gamma": 106.66}, "sites": [["Ga", "1a", 0, 0, 0], ["Ga", "1a", 0.005, 0.7771, 0.5766], ["Ga", "1a", 0.0441, 0.2537, 0.4523], ["Ga", "1a", 0.0699, 0.5144, 0.889], ["Ga", "1a", 0.1243, 0.7805, 0.3456], ["Ga", "1a", 0.1499, 0.0234, 0.7582], ["Ga", "1a", 0.1917, 0.2962, 0.2286], ["Ga", "1a", 0.2126, 0.5562, 0.6735], ["Ga", "1a", 0.2591, 0.812, 0.1152], ["Ga", "1a", 0.3182, 0.0823, 0.5838], ["Ga", "1a", 0.3308, 0.3274, 0.9962], ["Ga", "1a", 0.3931, 0.5933, 0.4576], ["Ga", "1a", 0.4009, 0.8521, 0.8919], ["Ga", "1a", 0.4479, 0.1089, 0.3432], ["Ga", "1a", 0.4815, 0.3498, 0.7583], ["Ga", "1a", 0.505, 0.9001, 0.6687], ["Ga", "1a", 0.5244, 0.6267, 0.2271], ["Ga", "1a", 0.5962, 0.1507, 0.1204], ["Ga", "1a", 0.6149, 0.3805, 0.5745], ["Ga", "1a", 0.6612, 0.6576, 0.997], ["Ga", "1a", 0.7141, 0.9264, 0.4518], ["Ga", "1a", 0.7398, 0.1815, 0.8907], ["Ga", "1a", 0.7899, 0.4508, 0.3529], ["Ga", "1a", 0.8084, 0.7045, 0.7774], ["Ga", "1a", 0.8335, 0.2269, 0.6674], ["Ga", "1a", 0.8549, 0.9579, 0.2239], ["Ga", "1a", 0.9289, 0.4808, 0.1194], ["As", "1a", 0.0148, 0.3787, 0.9766], ["As", "1a", 0.0763, 0.6492, 0.4355], ["As", "1a", 0.0883, 0.9002, 0.8571], ["As", "1a", 0.1325, 0.1536, 0.3103], ["As", "1a", 0.1541, 0.406, 0.748], ["As", "1a", 0.2092, 0.6773, 0.203], ["As", "1a", 0.2795, 0.1946, 0.0863], ["As", "1a", 0.3216, 0.4477, 0.5386], ["As", "1a", 0.3472, 0.7101, 0.9742], ["As", "1a", 0.3971, 0.9792, 0.4354], ["As", "1a", 0.4203, 0.222, 0.8521], ["As", "1a", 0.4722, 0.4912, 0.3146], ["As", "1a", 0.4891, 0.755, 0.7508], ["As", "1a", 0.5375, 0.0068, 0.2018], ["As", "1a", 0.6102, 0.5227, 0.0847], ["As", "1a", 0.6573, 0.7968, 0.542], ["As", "1a", 0.6817, 0.0472, 0.9783], ["As", "1a", 0.7248, 0.3015, 0.4318], ["As", "1a", 0.7456, 0.5539, 0.8536], ["As", "1a", 0.8043, 0.8224, 0.3113], ["As", "1a", 0.819, 0.0811, 0.747], ["As", "1a", 0.8753, 0.3468, 0.2084], ["As", "1a", 0.8992, 0.5998, 0.6399], ["As", "1a", 0.942, 0.8552, 0.0813], ["As", "1a", 0.9883, 0.1222, 0.5424], ["N", "1a", 0.2452, 0.9448, 0.6452], ["N", "1a", 0.5618, 0.2589, 0.6445]], "relaxed_in": "r²SCAN", "starting_structure": "a calculated one from the Open Quantum Materials Database"}, "values": {"r²SCAN_gap_without_the_coupling_eV": 0.47, "r²SCAN_gap_with_the_coupling_eV": 0.4, "valence_top_at": "Γ", "conduction_bottom_at": "Γ", "valence_split_off_energy_eV": 0.29, "valence_spin_splitting_meV": 0, "valence_spin_splitting_coefficient_α_eV_Å": 0.28, "conduction_spin_splitting_meV": 0, "conduction_spin_splitting_coefficient_α_eV_Å": 0.25}, "ground_state": {"method": "r²SCAN", "program": "dft", "energy_above_hull_meV_per_atom": 58, "magnetic_order": "none"}, "notes_on_the_results": {"notes": ["r²SCAN's gap with the coupling, 0.40 eV, is well under HSE06's with spin–orbit coupling, 0.78, which can make the spin splittings many times too large.", "Without the coupling, the valence edge at Γ has three levels within 134 meV. With it, the second pair of levels there lies 83 meV lower than the first, and the third 349 meV lower. That fits one threefold level which the crystal field has split, with a split-off energy of 293 meV, though the levels' orbitals weren't examined.", "Without the coupling, the conduction edge isn't a threefold level that lies clear of the other bands, so it gets no split-off energy.", "Spins at the valence edge: the band's two branches lie within 1 meV of each other. Near Γ they part by 2αk, with a linear coefficient α of 0.28 eV Å roughly along [1 1 0], 0.13 roughly along [2 −3 −3], and next to nothing at right angles to both. The spins keep mostly to one axis, roughly along [1 1 2]. Their component along it makes up 93% of their squared length, with each direction of k weighted by its splitting squared. But the spin–orbit field that splits the branches keeps less to one axis than the spins do, since they follow it more fully along some axes than along others. The field's share, which is the largest α² over the sum of α² along α's three principal axes, is 83%, and counts as the overall share. Rashba's pattern makes up 69% of the spins' squared length, with the same weights.", "Spins at the conduction edge: the band's two branches lie within 1 meV of each other. Near Γ they part by 2αk, with a linear coefficient α of 0.25 eV Å roughly along [1 1 0], 0.21 roughly along [3 −2 −3], and next to nothing at right angles to both. The spins circle round the point at right angles to k, in Rashba's pattern. Their component along any one axis makes up at most 59% of their squared length, with each direction of k weighted by its splitting squared. Rashba's pattern makes up 99% of the spins' squared length, with the same weights.", "The remaining notes are on the crystal's structure and ground state.", "In r²SCAN, a gap as narrow as this crystal's is often half the real one, or less."]}, "run_times": {"this_property": ["r²SCAN+SOC single point with band energies (54 atoms, 24 k-points, with a search for the band edges over many further k-points): 16 min on 16 vCPUs (AMD EPYC)."]}}